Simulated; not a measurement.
{"formula": "C18H20CoN4O6", "space_group": "P-1", "property": "lattice thermal conductivity", "of": {"temperature_K": 300}, "method": {"name": "the phonons' Boltzmann equation with three-phonon, four-phonon and isotope scattering but none by spins, and wave-like tunnelling between branches, on forces from r²SCAN+rVV10", "program": "The DFT code, phono3py 4.13 and FourPhonon 1.3, with our own scripts for the force constants", "known_error": "In our tests near 300 K, some in PBEsol, crystals that were too anharmonic for this method or had imaginary modes came out at 0.3 to 4 times the measured value."}, "notes": ["The forces are those of the ferromagnetic state that was calculated, at 0 K. Heat that the spins carry is left out, and so is their scattering of phonons. That scattering would lower the lattice's part, above all where the spins are disordered. In our test at 300 K, MnF₂, MnO and MnTe, and NiO and Fe₂O₃ with a U, came out at 0.7 to 1.4 times their measured conductivities, but Cr₂O₃ at 3.4 times.", "An element's sites are numbered in the order in which the structure lists them.", "Wavevectors q are in the reciprocal axes of the conventional cell.", "The remaining notes are on the crystal's structure and ground state.", "Without a U, the gap in r²SCAN+rVV10 of a compound with moments on an open d shell can be several times too narrow.", "r²SCAN+rVV10 can choose the wrong magnetic order, or give one to a crystal that really has none."], "caution": "Some of these results are doubtful; see the notes after them.", "values": {"conductivity_W_per_m_K": null}, "structure": {"cell": {"a": 6.878, "b": 8.55, "c": 8.764, "alpha": 101.4, "beta": 113.14, "gamma": 103.94}, "sites": [["N", "2i", 0.1297, 0.9864, 0.2542], ["N", "2i", 0.2664, 0.0654, 0.5445], ["H", "2i", 0.0682, 0.6479, 0.0715], ["H", "2i", 0.1678, 0.4479, 0.2355], ["H", "2i", 0.1806, 0.2349, 0.4011], ["H", "2i", 0.2781, 0.9775, 0.9033], ["H", "2i", 0.3231, 0.5389, 0.5578], ["H", "2i", 0.3142, 0.8452, 1.0019], ["H", "2i", 0.3213, 0.1374, 0.6714], ["H", "2i", 0.3015, 0.5189, 0.8538], ["H", "2i", 0.3829, 0.8296, 0.7271], ["H", "2i", 0.4781, 0.5395, 0.1698], ["Co", "1a", 0, 0, 0], ["C", "2i", 0.1348, 0.6863, 0.2129], ["C", "2i", 0.1668, 0.8498, 0.3082], ["C", "2i", 0.1901, 0.5758, 0.3056], ["C", "2i", 0.1911, 0.1107, 0.3988], ["C", "2i", 0.2537, 0.8987, 0.4922], ["C", "2i", 0.2775, 0.6271, 0.489], ["C", "2i", 0.3116, 0.7895, 0.5857], ["C", "2i", 0.3798, 0.2798, 0.0179], ["C", "2i", 0.4802, 0.5332, 0.9222], ["O", "2i", 0.1961, 0.8776, 0.9235], ["O", "2i", 0.2492, 0.2369, 0.0818], ["O", "2i", 0.4052, 0.1758, 0.9074]], "relaxed_in": "r²SCAN+rVV10", "starting_structure": "a measured one from the Crystallography Open Database"}, "ground_state": {"method": "r²SCAN+rVV10", "program": "dft", "energy_above_hull_meV_per_atom": 137, "magnetic_order": "ferromagnetic", "kind_of_order_is_decided_in_this_method": false}, "notes_on_the_results": {"notes": ["The conductivity isn't settled, since the calculation gives its phonons a mean width of 11.5% of their frequencies, which is too wide for the method, whose limit is 8%. That width may be the method's error, since the crystal has stiff bonds, with phonons up to 3534 cm⁻¹, and where such bonds swing, as in a molecular ion, this method can overstate four-phonon scattering. Without four-phonon scattering, whose calculated rates are unsure once they are so high, the mean width would be 2.5%. The fitted force constants give no imaginary phonon.", "Much of the heat would pass by tunnelling between modes, which this method overestimates in a crystal of weakly bound layers, chains or molecules. The solution itself came to 1.84 W/(m K), as a mean over directions. That and the figures below may be far off, and count as no values. In our tests, crystals that were too anharmonic mostly came out at 0.4 to 0.9 times their measured conductivities, but CuI at 4 times. The force constants were fitted to the forces in 142 randomly displaced supercells, with Born charges found by perturbation theory with PBEsol+U, on the crystal as relaxed in that, with a U of 3.32 eV on Co.", "By direction, the solution came to 1.62 W/(m K) along a, 2.00 along b and 1.98 along c, and its principal values are 1.29, 2.05 and 2.17. The lowest lies 30° from the normal to b and c. The lowest isn't settled, since much of it is tunnelling between modes, which this method overestimates across weakly bound layers or chains. The middle principal value, 2.05, may be too high, since 78% of it is tunnelling between modes, which this method overestimates across weakly bound chains or molecules.", "The heat capacity is 1.76 MJ/(m³ K). In displacements as large as classical thermal motion's, the cubic forces are 12% of the harmonic ones. The strongest bonds set that figure, which says little of a loosely held atom. Over all the modes, most of which carry little heat, the phonons' widths are on average 11.5% of their frequencies, and would be 2.5% without four-phonon scattering. Four-phonon collisions make 34% of the scattering of those that carry the heat.", "Half of the heat is carried by phonons below 44 cm⁻¹, and nine tenths below 175, in a spectrum that reaches 3534 and whose widest gap runs from 1680 to 2998. Half is carried by free paths of over 5.4 nm, in modes that hold 0.98% of the heat capacity. Half is carried by phonons that are faster than 1.9 km/s, and half by those that live longer than 2.4 ps. These medians follow whichever modes still carry the heat, so more scattering can raise them.", "By frequency, in steps of 50 cm⁻¹ from zero, the shares of the heat are 64, 18, 6, 4, 2 and 3%, with 3% above 300. By branch, counted from the lowest at each wavevector, the first 6 carry 34, 18, 15, 2, 4 and 3%, and the other 141 together 24%.", "These are the 8 modes with the largest shares of the heat on this mesh of 125 wavevectors, each with its number of equivalent wavevectors, its frequency, speed and lifetime, and their joint share: branch 3 at q = (0, 1/5, 0), ×2, 41 cm⁻¹, 3.6 km/s, 5.3 ps, 4.1%; branch 1 at q = (1/5, 1/5, −1/5), ×2, 27 cm⁻¹, 3.4 km/s, 5.7 ps, 3.7%; branch 2 at q = (0, 1/5, 0), ×2, 23 cm⁻¹, 2.9 km/s, 6.7 ps, 3.5%; branch 1 at q = (1/5, 0, −1/5), ×2, 22 cm⁻¹, 2.7 km/s, 6.0 ps, 3.2%; branch 3 at q = (0, 0, 1/5), ×2, 44 cm⁻¹, 4.3 km/s, 2.8 ps, 3.1%; branch 1 at q = (1/5, −1/5, 0), ×2, 24 cm⁻¹, 2.2 km/s, 7.8 ps, 2.8%; branch 1 at q = (1/5, 0, 0), ×2, 21 cm⁻¹, 1.9 km/s, 11 ps, 2.7%; branch 1 at q = (1/5, 1/5, 0), ×2, 31 cm⁻¹, 3.3 km/s, 4.1 ps, 2.3%. The modes nearest Γ also stand for the longer waves that the mesh misses, so their shares, and those of the lowest frequencies, depend on the mesh. The four-phonon rates are sampled at random, so the lifetime and share of a mode that is scattered mostly that way can be far off.", "It would be 22% higher without four-phonon scattering, the same with one isotope of each element, and the same by relaxation times, which treat every collision as resisting the flow. Tunnelling between modes gives 78% of it, or 1.4 W/(m K), which is left out of the shares of the heat above. Our own correction for the longest sound waves, which phono3py's mesh samples poorly, gives 4% of the conductivity. In grains of 100 nm, whose walls scatter every phonon, it is 1.80 W/(m K), or 98% as much. That includes 1.4 W/(m K) of tunnelling, which was calculated again with the walls' scattering added to the modes' widths. Of the heat in those grains, tunnelling aside, half is carried below 44 cm⁻¹ and nine tenths below 185, and the lowest three branches carry 64%. Tunnelling isn't calculated again for the mean values without four-phonon scattering and with one isotope of each element, but is held at 1.4 W/(m K).", "By the fitted force constants, the lowest optical mode at Γ is 60 cm⁻¹, with 53% of its kinetic energy on C (16% on C7 and 14% on C6) and 20% on O; and the lowest mode of the waves that double the cell, at q = (0, 1/2, 0), is 23 cm⁻¹, with 35% of its kinetic energy on C, 27% on O (10% on O1), 18% on Co and 16% on N. Under 40 cm⁻¹ the fit can be off by tens of cm⁻¹, and can hide a weak instability. A mode can be low because its atoms are heavy, so these shares needn't show which atom is held most loosely.", "At 300 K its phonons are strongly damped. Heat then also shifts their frequencies, which is left out, and can change the value by a third or more. The widths and the four-phonon share may be too high, and the conductivity too low, since the crystal has stiff bonds, with phonons up to 3534 cm⁻¹, and where such bonds swing, as in a molecular ion, this method can overstate four-phonon scattering. Hydrogen's zero-point motion is large, and its effect on the force constants is left out. In our test, r²SCAN gave LiH 1.5 times its measured conductivity, and NaH 3 times a pressed pellet's.", "In its harmonic spectrum, by frozen waves, a mode at Γ or on the zone's boundary is too soft, beside the calculation's noise, to be sure of its frequency or that it's real.", "The remaining notes are on the crystal's structure and ground state.", "The magnetic order is undecided, since the lowest states are too close to rank with confidence."]}, "run_times": {"this_property": ["Drawing of randomly displaced supercells: 19 s on 4 vCPUs (AMD EPYC).", "r²SCAN+rVV10 single point, 146 runs (spin-polarised): from 33 s (147 atoms, 4 k-points) to 5.0 min (147 atoms, 18 k-points) on 16 vCPUs (Intel Xeon), summing to 4.5 h.", "PBEsol+U single point, 2 runs (49 atoms, 36 k-points, spin-polarised): 17 to 22 s each on 16 vCPUs (Intel Xeon).", "PBEsol+U search for the lowest filling of the orbitals (49 atoms, 8 k-points, spin-polarised, light settings): 65 s on 4 vCPUs (Intel Xeon).", "PBEsol+U relaxation, 2 runs (49 atoms, spin-polarised): 54 s (96 k-points, 2 steps) and 84 s (36 k-points, 14 steps) on 16 vCPUs (Intel Xeon).", "PBEsol+U single point with band energies, 3 runs (49 atoms, 96 k-points, spin-polarised): from 41 s (bands at 30 k-points) to 56 s (bands at 88 k-points) on 16 vCPUs (Intel Xeon), summing to 2.5 min.", "PBEsol+U DFPT permittivity and Born charges with their ground state (49 atoms, 24 k-points, further k-points of its own for the field's response, spin-polarised): 5.3 min on 16 vCPUs (Intel Xeon).", "phono3py and FourPhonon, phonon Boltzmann transport with three-phonon scattering and randomly sampled four-phonon processes, after a fit of force constants to given forces (49 atoms, 125 three-phonon q-points): 98 min on 16 vCPUs (Intel Xeon).", "Together these used 100 vCPU-hours."]}}